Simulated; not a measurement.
{"formula": "MnAu8Ga2", "space_group": "P-1", "property": "electric field gradients and quadrupole couplings", "method": {"name": "r²SCAN", "program": "dft", "known_error": "These runs use the DFT code's usual PAW data, as the ground state did."}, "notes": ["The gradients are for atoms at rest. Vzz is the tensor's principal value of largest size. A coupling is the size of eQVzz/h, for the isotope's tabulated quadrupole moment Q (Stone, IAEA, INDC(NDS)-0833, 2021). A site's number counts its element's sites in the structure's order.", "Spin–orbit coupling is left out, which can move the gradients at and beside Au. In our tests it moved some heavy elements' by next to nothing, and Bi's in Bi₂Se₃ by over half.", "The gradients are those of the magnetic state, whose order, uneven filling of the orbitals or slight distortion can give a site a gradient or an asymmetry that the structure's symmetry forbids. Where it makes a site's atoms differ, the largest is given. An NQR line leaves out the hyperfine field of that order, which would split it.", "The remaining notes are on the crystal's structure and ground state.", "r²SCAN can give a metal moments that are too large, or that the real one lacks, and can choose the wrong order."], "caution": "Some of these results are doubtful; see the notes after them.", "structure": {"cell": {"a": 4.853, "b": 6.149, "c": 7.399, "alpha": 109.13, "beta": 106.62, "gamma": 98}, "sites": [["Mn", "1a", 0, 0, 0], ["Au", "2i", 0.1817, 0.962, 0.3792], ["Au", "2i", 0.2124, 0.4402, 0.3359], ["Au", "2i", 0.2895, 0.648, 0.044], ["Au", "2i", 0.3775, 0.8661, 0.7672], ["Ga", "2i", 0.2652, 0.3774, 0.6809]], "relaxed_in": "r²SCAN", "starting_structure": "a calculated one from the Alexandria database"}, "values": {"sites": {"Mn": {"Vzz_1e21_V_per_m2": 5.37, "asymmetry": 0.22, "isotope": "55Mn", "quadrupole_coupling_size_MHz": 42.9, "highest_NQR_line_MHz": 12.7}, "Au1": {"Vzz_1e21_V_per_m2": -16.0, "asymmetry": 0.55, "Vzz_axis": "towards a neighbouring Au", "isotope": "197Au", "quadrupole_coupling_size_MHz": 212, "highest_NQR_line_MHz": 111}, "Au2": {"Vzz_1e21_V_per_m2": 10.3, "asymmetry": 0.9, "Vzz_axis": "at 65° to its shortest bond (to Ga)", "isotope": "197Au", "quadrupole_coupling_size_MHz": 136, "highest_NQR_line_MHz": 76.4}, "Au3": {"Vzz_1e21_V_per_m2": 4.8, "asymmetry": 0.76, "Vzz_axis": "at 47° to its shortest bond (to Ga)", "isotope": "197Au", "quadrupole_coupling_size_MHz": 63.4, "highest_NQR_line_MHz": 34.6}, "Au4": {"Vzz_1e21_V_per_m2": -11.0, "asymmetry": 0.56, "Vzz_axis": "towards a neighbouring Au", "isotope": "197Au", "quadrupole_coupling_size_MHz": 146, "highest_NQR_line_MHz": 76.6}, "Ga": {"Vzz_1e21_V_per_m2": -2.61, "asymmetry": 0.81, "isotope": "69Ga", "quadrupole_coupling_size_MHz": 10.8, "highest_NQR_line_MHz": 5.97}}}, "ground_state": {"method": "r²SCAN", "program": "dft", "energy_above_hull_meV_per_atom": 32, "magnetic_order": "ferromagnetic", "kind_of_order_is_decided_in_this_method": false}, "notes_on_the_results": {"notes": ["By Löwdin's projections in the DFT code, Au1's d orbitals hold 9.69 electrons, and dxy + dx²−y² − (dxz + dyz)/2 − dz² is +0.02, with z along the axis of Vzz; Au2's d orbitals hold 9.68 electrons, and dxy + dx²−y² − (dxz + dyz)/2 − dz² is −0.02, with z along the axis of Vzz; Au4's d orbitals hold 9.75 electrons, and dxy + dx²−y² − (dxz + dyz)/2 − dz² is +0.03, with z along the axis of Vzz. These counts move charge from anions to cations, so they compare only between sites with like neighbours, and to about 0.03 electron. A positive imbalance makes Vzz more positive, but uneven p orbitals, which aren't counted, often outweigh it.", "The gradient at Au1, Au2, Au3 and Au4 is less sure than the known error says. Those of linear gold(I) were 11 to 38% too small, and those of square-planar gold(III) up to 1.9 mm/s off, most of all where the measured one is near zero.", "At Mn and Ga, a coarser mesh of k-points may change the gradient by up to a quarter, or by 0.04 × 10²¹ V/m² where it is small.", "Where the asymmetry is near 1, Vzz's sign and axis say little.", "The remaining notes are on the crystal's structure and ground state.", "The magnetic order is undecided, since the lowest states are too close to rank with confidence."]}, "run_times": {"this_property": ["r²SCAN single point with electric field gradients (11 atoms, 1,134 k-points, spin-polarised): 1.8 min on 16 vCPUs (AMD EPYC).", "r²SCAN single point with electric field gradients on a coarser k-mesh as a check (11 atoms, 539 k-points, spin-polarised): 3.0 min on 16 vCPUs (Intel Xeon).", "r²SCAN single point (11 atoms, 560 k-points, spin-polarised): 4.5 min on 16 vCPUs (Intel Xeon).", "Together these used 2.5 vCPU-hours."]}}